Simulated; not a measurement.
{"formula": "Bi2Ge3S6", "space_group": "R3m", "property": "lattice thermal conductivity", "of": {"temperature_K": 300}, "method": {"name": "the phonons' Boltzmann equation with three-phonon, four-phonon and isotope scattering but none by electrons, and wave-like tunnelling between branches, on forces from r²SCAN+rVV10", "program": "The DFT code, phono3py 4.13 and FourPhonon 1.3, with our own scripts for the force constants", "known_error": "Our test against measurement left out runs that failed such a check."}, "notes": ["The crystal is taken as perfectly ordered, and any mixing of its elements on one kind of site, as in a solid solution, would usually lower the conductivity, and greatly if their masses differ widely.", "An element's sites are numbered in the order in which the structure lists them.", "The supercells' electrons are smeared by 0.2 eV, which weakens any anomaly that comes from the Fermi surface.", "Wavevectors q are in the reciprocal axes of the conventional cell.", "The vibrations are calculated without spin–orbit coupling, which can shift them with such heavy atoms."], "caution": "Some of these results are doubtful; see the notes after them.", "values": {"conductivity_W_per_m_K": null}, "structure": {"cell": {"a": 3.808, "c": 60.313}, "sites": [["Bi", "3a", 0, 0, 0], ["Bi", "3a", 0, 0, 0.2684], ["Ge", "3a", 0, 0, 0.4532], ["Ge", "3a", 0, 0, 0.5383], ["Ge", "3a", 0, 0, 0.7295], ["S", "3a", 0, 0, 0.0829], ["S", "3a", 0, 0, 0.1856], ["S", "3a", 0, 0, 0.3602], ["S", "3a", 0, 0, 0.6346], ["S", "3a", 0, 0, 0.806], ["S", "3a", 0, 0, 0.9087]], "relaxed_in": "r²SCAN+rVV10", "starting_structure": "a calculated one from the Alexandria database"}, "ground_state": {"method": "r²SCAN+rVV10", "program": "dft", "energy_above_hull_meV_per_atom": 130, "magnetic_order": "none"}, "notes_on_the_results": {"notes": ["The conductivity isn't settled, since much of the heat would pass by tunnelling between modes, which this method overestimates in a crystal of weakly bound layers, chains or molecules.", "The solution itself came to 1.56 W/(m K), as a mean over directions. That and the figures below may be far off, and count as no values. The force constants were fitted to the forces in 128 randomly displaced supercells, without the long-range forces of Born charges, which need a gap.", "By direction, the solution came to 2.12 W/(m K) in the plane of a and b, and 0.43 along c. The lowest isn't settled, since much of it is tunnelling between modes, which this method overestimates across weakly bound layers or chains.", "In r²SCAN+rVV10 the crystal has no gap, or one of under 0.1 eV. Heat that electrons carry, which is most of a good metal's, is left out, and so is their scattering of phonons. In our test, InAs, InSb and black phosphorus, whose calculated gaps are under 0.1 eV, came within 13% of their measured conductivities. Cu, TiC and θ-TaN came within 15% of the lattice's part in published calculations that have that scattering, but W was 4 times as high. Al was about 2 to 3.5 times as high as published even without it. TiN, HfN, TaC and NbC, which were checked for their high values, were 4 to 9 times as high as published lattice parts.", "The heat capacity is 1.71 MJ/(m³ K). In displacements as large as classical thermal motion's, the cubic forces are 20% of the harmonic ones. The strongest bonds set that figure, which says little of a loosely held atom. Over all the modes, most of which carry little heat, the phonons' widths are on average 5.4% of their frequencies. Four-phonon collisions make 7% of the scattering of those that carry the heat.", "Half of the heat is carried by phonons below 63 cm⁻¹, and nine tenths below 111, in a spectrum that reaches 296. Half is carried by free paths of over 4.4 nm, in modes that hold 7.3% of the heat capacity. Half is carried by phonons that are faster than 1.5 km/s, and half by those that live longer than 3.4 ps. These medians follow whichever modes still carry the heat, so more scattering can raise them.", "By frequency, in steps of 20 cm⁻¹ from zero, the shares of the heat are 6, 21, 20, 20, 17, 8, 1, 1 and 1%, with 5% above 180. By branch, counted from the lowest at each wavevector, the first 6 carry 7, 14, 9, 4, 7 and 7%, and the other 27 together 50%.", "These are the 8 modes with the largest shares of the heat on this mesh of 729 wavevectors, each with its number of equivalent wavevectors, its frequency, speed and lifetime, and their joint share: branch 2 at q = (0, 1/9, 1/3), ×6, 22 cm⁻¹, 1.8 km/s, 19 ps, 1.6%; branch 2 at q = (0, 1/9, 2/3), ×6, 21 cm⁻¹, 1.9 km/s, 19 ps, 1.5%; branch 2 at q = (1/9, 0, 0), ×6, 23 cm⁻¹, 1.6 km/s, 18 ps, 1.3%; branch 2 at q = (0, 1/9, 1), ×6, 21 cm⁻¹, 1.8 km/s, 20 ps, 1.2%; branch 1 at q = (0, 1/9, 1/3), ×6, 20 cm⁻¹, 1.8 km/s, 12 ps, 0.9%; branch 2 at q = (0, 1/9, 4/3), ×6, 21 cm⁻¹, 1.6 km/s, 20 ps, 0.9%; branch 2 at q = (1/9, 0, 1/3), ×6, 23 cm⁻¹, 1.4 km/s, 18 ps, 0.9%; branch 1 at q = (0, 1/9, 2/3), ×6, 19 cm⁻¹, 1.7 km/s, 12 ps, 0.8%. The modes nearest Γ also stand for the longer waves that the mesh misses, so their shares, and those of the lowest frequencies, depend on the mesh.", "It would be 7% higher without four-phonon scattering, 1% higher with one isotope of each element, and 4% lower by relaxation times, which treat every collision as resisting the flow. Tunnelling between modes gives 21% of it, or 0.32 W/(m K), which is left out of the shares of the heat above. Our own correction for the longest sound waves, which phono3py's mesh samples poorly, has taken 4% off the conductivity. In grains of 100 nm, whose walls scatter every phonon, it is 1.43 W/(m K), or 92% as much. That includes 0.29 W/(m K) of tunnelling, which was calculated again with the walls' scattering added to the modes' widths. Of the heat in those grains, tunnelling aside, half is carried below 66 cm⁻¹ and nine tenths below 112, and the lowest three branches carry 28%. Tunnelling isn't calculated again for the mean values without four-phonon scattering and with one isotope of each element, but is held at 0.32 W/(m K).", "By the fitted force constants, the lowest optical mode at Γ is 30 cm⁻¹, moving the atoms mostly perpendicular to c, with 49% of its kinetic energy on Ge (34% on Ge1 and 16% on Ge3), 29% on Bi (25% on Bi2) and 22% on S (13% on S5); and the lowest mode of the waves that double the cell, at q = (0, 0, 3/2), is 12 cm⁻¹, moving the atoms mostly perpendicular to c, with 66% of its kinetic energy on Bi (33% on Bi2 and 33% on Bi1), 19% on S and 14% on Ge. Under 40 cm⁻¹ the fit can be off by tens of cm⁻¹, and can hide a weak instability. A mode can be low because its atoms are heavy, so these shares needn't show which atom is held most loosely.", "At 300 K its phonons are strongly damped. Heat then also shifts their frequencies, which is left out, and can change the value by a third or more.", "Its harmonic spectrum, by frozen waves, leaves it unsettled whether any mode is imaginary.", "The remaining notes are on the crystal's structure and ground state.", "Another structure of this formula, one built by analogy with a form of Pb₃Bi₂S₆, in space group C2/m, lies 41 meV per atom below the crystal.", "Spin–orbit coupling takes the ground state's density of states at the Fermi level from 0.16 to 0.21 per eV per atom."]}, "run_times": {"this_property": ["Drawing of randomly displaced supercells: 1 s on 4 vCPUs (Intel Xeon).", "r²SCAN+rVV10 single point, 132 runs: from 14 s (44 atoms, 28 k-points) to 54 s (55 atoms, 36 k-points) on 16 vCPUs, summing to 70 min.", "phono3py and FourPhonon, phonon Boltzmann transport with three-phonon scattering and randomly sampled four-phonon processes, after a fit of force constants to given forces (11 atoms, 729 three-phonon q-points): 3.4 min on 16 vCPUs (AMD EPYC).", "Together these used 19 vCPU-hours."]}}